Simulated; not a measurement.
{"formula": "Sn2NbCl8", "space_group": "C2/m", "property": "relaxed structure and formation energy", "method": {"name": "r²SCAN+rVV10", "program": "dft", "known_error": "On layered crystals in our tests, it missed measured formation enthalpies by 0.08 eV per atom and volumes by 1.9% on average. Its competing phases and elements may have used any of our builds. Put on one zero, their energies agreed within 0.13 meV per atom in nine of ten, but about one magnetic run in fifty ended in another state."}, "notes": ["A learned potential took the relaxation's first steps, and DFT finished it. No distortion of lower symmetry was looked for, except any that an order of spins or orbitals brings, so the crystal may be unstable against one.", "The values with spin–orbit coupling rest on a further run, with no atom moved and the spins started along c. All the others leave it out.", "The hull is built from a list of measured and predicted phases of these elements, in the same method. Most of those were relaxed by a learned potential and then loosely by DFT, which in a few left the potential's cell as it was.", "In our tests the cohesive energies of 22 transition metals missed by 0.4 eV per atom on average, and a compound carries its elements' errors in proportion.", "A label such as Cl1 counts that element's sites, in the structure's order.", "The formation energy is relative to grey Sn, bcc Nb and Cl₂ molecules.", "Our list of phases has no other structure of this formula, so none was compared.", "Its gap is called direct or indirect in the zone of the magnetic cell, which is twice as large as the crystal's primitive cell and folds its bands.", "Without a U, the gap in r²SCAN+rVV10 of a compound with moments on an open d shell can be several times too narrow.", "r²SCAN+rVV10 can choose the wrong magnetic order, or give one to a crystal that really has none."], "structure": {"cell": {"a": 12.043, "b": 8.914, "c": 6.07, "beta": 109.89}, "sites": [["Sn", "4i", 0.3578, 0, 0.7126], ["Nb", "2a", 0, 0, 0], ["Cl", "4i", 0.1141, 0, 0.7541], ["Cl", "4i", 0.4083, 0, 0.1707], ["Cl", "8j", 0.134, 0.1869, 0.2505]], "relaxed_in": "r²SCAN+rVV10", "before_relaxation": {"source": "a calculated one from the Alexandria database", "space_group": "C2/m", "cell": {"a": 12.502, "b": 9.047, "c": 6.656, "beta": 113.44}, "sites": [["Sn", "4i", 0.3497, 0, 0.745], ["Nb", "2a", 0, 0, 0], ["Cl", "4i", 0.1068, 0, 0.7734], ["Cl", "4i", 0.4215, 0, 0.1709], ["Cl", "8j", 0.1356, 0.1852, 0.2423]]}}, "values": {"formation_energy_eV_per_atom": -1.356, "energy_above_hull_meV_per_atom": 44, "cohesive_energy_eV_per_atom": 3.56, "band_gap_eV": 0.5, "gap_is_direct": false, "least_direct_gap_eV": 0.51, "density_g_per_cm3": 3.33, "volume_Å3_per_atom": 27.85, "magnetic_order": "antiferromagnetic", "kind_of_order_is_decided_in_this_method": true, "net_moment_μB_per_formula_unit": 0.0, "formation_energy_with_spin_orbit_eV_per_atom": -1.351, "band_gap_with_spin_orbit_eV": 0.5, "dimensions_of_bonding": 2, "is_polar": false, "nearest_neighbours_Å": {"Nb–Cl": 2.35, "Sn–Cl": 2.64}, "neighbours": {"Sn": "5 Cl at 2.64 to 3.03 Å [3 more Cl at 3.54 to 3.57 Å]", "Nb": "6 Cl (2 at 2.35 and 4 at 2.45 Å) [NbCl₆ octahedron, angles 86 to 94°]", "Cl1": "1 Nb at 2.35 Å and 1 Sn at 3.03 Å (Nb–Cl–Sn 148°)", "Cl2": "2 Sn at 2.64 and 2.66 Å (97° apart)", "Cl3": "1 Nb at 2.45 Å and 1 Sn at 2.80 Å (Nb–Cl–Sn 136°)"}, "shortest_distances_of_other_pairs_Å": {"Sn–Sn": 3.97}, "lowest_mixture_of_other_formulas": [{"formula": "SnCl2", "space_group": "Pnma", "share_of_atoms": 0.545, "formation_energy_eV_per_atom": -1.218, "structure_is_from": "the Materials Project"}, {"formula": "NbCl4", "space_group": "C2/m", "share_of_atoms": 0.455, "formation_energy_eV_per_atom": -1.619, "structure_is_from": "the Materials Project"}], "energy_above_that_mixture_meV_per_atom": 44}, "notes_on_the_results": {"notes": ["Through its 5 Cl, Sn shares an edge with 1 Sn, and corners with 3 Nb. Through its 6 Cl, Nb shares corners with 6 Sn.", "The strongest bonds, judged by their lengths, form layers, and the shortest contact between those is Cl–Cl at 3.36 Å."]}, "run_times": {"relaxation_and_ground_state": ["The learned potential PET-MAD, first guess at the structure, which DFT may not use (11 atoms): 15 s on 4 vCPUs (Intel Xeon).", "r²SCAN+rVV10 single point, 6 runs (11 atoms): from 9 s (36 k-points, light settings) to 22 s (30 k-points, spin-polarised) on 4 vCPUs (Intel Xeon), summing to 1.7 min.", "r²SCAN+rVV10 single point, 12 runs (spin-polarised): from 7 s (22 atoms, 24 k-points, light settings) to 22 s (11 atoms, 192 k-points) on 16 vCPUs (Intel Xeon), summing to 2.5 min.", "r²SCAN+rVV10 relaxation, 4 runs (spin-polarised): from 18 s (11 atoms, 126 k-points, 2 steps) to 94 s (22 atoms, 96 k-points, 6 steps) on 16 vCPUs, summing to 3.4 min.", "r²SCAN+rVV10 single point with band energies, 4 runs (22 atoms, spin-polarised): from 17 s (24 k-points, bands at 11 k-points) to 2.0 min (96 k-points, bands at 140 k-points) on 16 vCPUs (Intel Xeon), summing to 4.2 min.", "r²SCAN+rVV10+SOC single point with band energies (22 atoms, 24 k-points, bands at 11 k-points): 1.8 min on 16 vCPUs (Intel Xeon).", "Together these used 3.3 vCPU-hours."]}}